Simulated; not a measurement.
{"material": "amorphous Hf₁O₁.₇₁N₀.₁₉ on Si", "family": "amorphous insulators on silicon, germanium and other cubic channels", "design": {"channel": "Si", "host": "Hf", "guest": null, "share": 0.5, "nitrogen": 0.1}, "what": "one periodic stack of amorphous Hf₁O₁.₇₁N₀.₁₉ and Si(001), with two interfaces", "formula": "Hf38N8O80Si88", "method": "A stack is periodic, with two abrupt interfaces on Si(001), and has no native oxide, interlayer, hydrogen or fixed charge. The insulator has just enough extra anions to take the electrons of the faces' cut bonds. The insulator was melted and quenched between the faces by the learned potential PET-MAD, with every mass set to 25 u, under restraints that keep the channel whole, its back bonds free of anions, the anions apart and the film unpolarised. Then r²SCAN relaxed it for up to about eight steps at one k-point, with the channel's inner planes held, and lined up the two sides by the potentials at their atoms. The insulator's edges are medians over 6 cells of the glass alone, which PET-MAD quenched and r²SCAN relaxed. They are from PBE0 with 1/ε∞ of exact exchange, in one snapshot of PET-MAD's zero-point and 300 K vibrations. The channel's edges are HSE06's at r²SCAN's lattice, with the valence edge raised as spin–orbit coupling raises r²SCAN's. The code is our DFT code, but for the channel's lattice and spin–orbit shift and the glass's ε∞, which are VASP's.", "check_against_measurements": {"summary": "This method failed its check, against internal photoemission from one group on 12 channels and photoemission from seven groups on silicon. Between channels, a change in the insulator's conduction edge over the channel's valence edge was 0.68 eV off (root mean square), where 0.5 was allowed and predicting no change gives 0.70. A change of insulator was 0.69 eV off for electrons, against 0.64, and 0.87 for holes, against 0.92. Without silica, both were about twice as far off as predicting no change. Against internal photoemission, the conduction edges of insulators other than silica lay 0.5 eV too low on silicon, on average, and 0.5 eV too high on germanium. Barriers for holes were 0.7 eV too high on average, and Al₂O₃'s and HfO₂'s on silicon 0.9 to 2.3 eV too high. Nine of the alloy channels weren't compared, SiGe among them. The channel's gap, which the barrier for electrons subtracts, is unchecked, as are the density, the permittivity and the bonds.", "properties": {}}, "caveats": ["The potential feels no long-range field, and it sets where the ions near the interface end up, and so the interface's dipole. Melting eight pairs again in r²SCAN moved their mean barriers by up to 0.7 eV, and the standard errors leave that out.", "A stack has a gap if r²SCAN gives it over 0.3 eV at its one k-point. The others are averaged in, and the mean is unsound if they are the majority.", "By our own rule, a cell is partly crystallised if its cations' strongest Bragg peak is over half a perfect crystal's. Glassy ones have 0.15 to 0.4 of it, and some lie between.", "The hybrid's gaps of these glasses can miss those of real films by about 2 eV either way. Silica's is 9.9 eV against a measured 8.9 (Afanas'ev and Stesmans, 2000)."], "against_photoemission": "This very pair wasn't compared. In the check's HfO₂ on Si, the insulator's conduction edge over the channel's valence edge is 0.65 eV below the median of 3 series of measurements (whose values span 0.1 eV), and the barrier for holes is 1.12 eV above the median of 6 series of measurements (whose values span 0.6 eV). Nitrogen moves the valence edge, and this design may miss by another amount.", "this_stack": {"electron_barrier_ev": 1.419, "hole_barrier_ev": 2.759, "r2scan_gap_at_one_k_point_ev": 1.284}, "mean_of_all_stacks": {"electron_barrier_ev": 1.387, "hole_barrier_ev": 2.792, "percent_with_a_gap": 100.0}, "partly_crystallised": false, "strongest_bragg_peak_of_the_cations": 0.288, "mean_atom_of_the_channel_faces": {"bonds_to_insulator_anions": 2.0, "bonds_to_insulator_cations": 0.0, "bonds_along_the_face": 0.0, "share_with_under_four_bonds": 0.0}, "largest_force_left_ev_angstrom": 0.122, "quench_ps": 13.8, "structure_from_learned_potential": {"lattice_angstrom": [[10.88, 0.0, 0.0], [0.0, 10.88, 0.0], [0.0, 0.0, 29.425]], "sites_fractional": [["Si", 0.9627, 0.9616, 0.4671], ["Si", 0.2555, 0.2705, 0.4608], ["Si", 0.0216, 0.5206, 0.4567], ["Si", 0.2258, 0.7264, 0.4636], ["Si", 0.5262, 0.0238, 0.4569], ["Si", 0.7279, 0.2351, 0.4637], ["Si", 0.4731, 0.4764, 0.4645], ["Si", 0.76, 0.7665, 0.4616], ["Si", 0.1258, 0.3779, 0.4119], ["Si", 0.3726, 0.1297, 0.4165], ["Si", 0.1178, 0.8725, 0.4192], ["Si", 0.375, 0.6259, 0.4182], ["Si", 0.6201, 0.3754, 0.4177], ["Si", 0.8755, 0.1223, 0.4208], ["Si", 0.6324, 0.8804, 0.4128], ["Si", 0.8739, 0.6303, 0.4152], ["Si", 0.9973, 0.2468, 0.371], ["Si", 0.2467, 0.9985, 0.3722], ["Si", 0.0002, 0.7512, 0.3692], ["Si", 0.2543, 0.5033, 0.3687], ["Si", 0.4991, 0.2507, 0.3695], ["Si", 0.7555, 0.0058, 0.3689], ["Si", 0.5006, 0.7509, 0.371], ["Si", 0.7488, 0.5001, 0.3712], ["Si", 0.125, 0.125, 0.3235], ["Si", 0.375, 0.375, 0.3235], ["Si", 0.125, 0.625, 0.3235], ["Si", 0.375, 0.875, 0.3235], ["Si", 0.625, 0.125, 0.3235], ["Si", 0.875, 0.375, 0.3235], ["Si", 0.625, 0.625, 0.3235], ["Si", 0.875, 0.875, 0.3235], ["Si", 0.0, 0.0, 0.2773], ["Si", 0.25, 0.25, 0.2773], ["Si", 0.0, 0.5, 0.2773], ["Si", 0.25, 0.75, 0.2773], ["Si", 0.5, 0.0, 0.2773], ["Si", 0.75, 0.25, 0.2773], ["Si", 0.5, 0.5, 0.2773], ["Si", 0.75, 0.75, 0.2773], ["Si", 0.125, 0.375, 0.2311], ["Si", 0.375, 0.125, 0.2311], ["Si", 0.125, 0.875, 0.2311], ["Si", 0.375, 0.625, 0.2311], ["Si", 0.625, 0.375, 0.2311], ["Si", 0.875, 0.125, 0.2311], ["Si", 0.625, 0.875, 0.2311], ["Si", 0.875, 0.625, 0.2311], ["Si", 0.0, 0.25, 0.1849], ["Si", 0.25, 0.0, 0.1849], ["Si", 0.0, 0.75, 0.1849], ["Si", 0.25, 0.5, 0.1849], ["Si", 0.5, 0.25, 0.1849], ["Si", 0.75, 0.0, 0.1849], ["Si", 0.5, 0.75, 0.1849], ["Si", 0.75, 0.5, 0.1849], ["Si", 0.125, 0.125, 0.1387], ["Si", 0.375, 0.375, 0.1387], ["Si", 0.125, 0.625, 0.1387], ["Si", 0.375, 0.875, 0.1387], ["Si", 0.625, 0.125, 0.1387], ["Si", 0.875, 0.375, 0.1387], ["Si", 0.625, 0.625, 0.1387], ["Si", 0.875, 0.875, 0.1387], ["Si", 0.0052, 0.9937, 0.0933], ["Si", 0.2463, 0.2555, 0.0945], ["Si", 0.0043, 0.4981, 0.0906], ["Si", 0.2542, 0.7463, 0.0894], ["Si", 0.5042, 0.9981, 0.09], ["Si", 0.7521, 0.2479, 0.0901], ["Si", 0.5035, 0.4974, 0.0889], ["Si", 0.7476, 0.7565, 0.0911], ["Si", 0.1355, 0.3764, 0.0425], ["Si", 0.3691, 0.1297, 0.0512], ["Si", 0.1301, 0.8751, 0.0443], ["Si", 0.3786, 0.6233, 0.0395], ["Si", 0.6335, 0.3725, 0.0403], ["Si", 0.8848, 0.1179, 0.0471], ["Si", 0.6307, 0.8817, 0.038], ["Si", 0.8823, 0.6337, 0.0481], ["Si", 0.0316, 0.2204, 0.0029], ["Si", 0.24, 0.0224, 0.0015], ["Si", 0.9883, 0.7688, 0.9979], ["Si", 0.2739, 0.4793, 0.9901], ["Si", 0.4737, 0.2575, 0.0014], ["Si", 0.7919, 0.985, 0.9922], ["Si", 0.5292, 0.7263, 0.9936], ["Si", 0.7499, 0.5319, 0.9992], ["Hf", 0.5722, 0.7555, 0.8801], ["Hf", 0.3143, 0.4074, 0.8334], ["O", 0.6126, 0.2264, 0.7525], ["O", 0.7548, 0.2844, 0.5166], ["O", 0.4598, 0.7717, 0.826], ["O", 0.9018, 0.8241, 0.635], ["N", 0.3217, 0.296, 0.7645], ["O", 0.3912, 0.5361, 0.7903], ["O", 0.1357, 0.1224, 0.9832], ["O", 0.765, 0.7484, 0.5745], ["Hf", 0.0307, 0.5547, 0.7485], ["Hf", 0.4273, 0.0429, 0.9109], ["O", 0.9158, 0.8969, 0.8226], ["Hf", 0.8279, 0.2271, 0.9143], ["O", 0.0213, 0.1594, 0.6813], ["O", 0.1908, 0.4135, 0.6916], ["Hf", 0.2876, 0.6951, 0.8115], ["O", 0.2063, 0.5199, 0.9433], ["O", 0.2134, 0.6181, 0.7429], ["O", 0.1808, 0.5379, 0.8354], ["O", 0.6167, 0.9932, 0.7203], ["Hf", 0.5483, 0.9023, 0.7806], ["O", 0.1776, 0.2757, 0.8458], ["N", 0.4286, 0.6158, 0.686], ["O", 0.4733, 0.7229, 0.576], ["O", 0.6241, 0.1264, 0.4824], ["O", 0.5364, 0.497, 0.607], ["Hf", 0.6457, 0.1792, 0.559], ["O", 0.6779, 0.6081, 0.8575], ["O", 0.7956, 0.0627, 0.6647], ["O", 0.3348, 0.9015, 0.6561], ["Hf", 0.6293, 0.4134, 0.6627], ["O", 0.6891, 0.3634, 0.9171], ["O", 0.5085, 0.1248, 0.6598], ["O", 0.2786, 0.7757, 0.5114], ["O", 0.7836, 0.0469, 0.9408], ["O", 0.9369, 0.6208, 0.8665], ["Hf", 0.7838, 0.9913, 0.8627], ["O", 0.9514, 0.2684, 0.9601], ["N", 0.1127, 0.1068, 0.7812], ["O", 0.9715, 0.3904, 0.6298], ["Hf", 0.4458, 0.1878, 0.7226], ["O", 0.5004, 0.9871, 0.5938], ["O", 0.2139, 0.7497, 0.8696], ["O", 0.9667, 0.4485, 0.5002], ["O", 0.6302, 0.8017, 0.6608], ["Hf", 0.3873, 0.8792, 0.5507], ["O", 0.4708, 0.9508, 0.4997], ["O", 0.0142, 0.0102, 0.5165], ["Hf", 0.9096, 0.4089, 0.5605], ["O", 0.8326, 0.5251, 0.9529], ["O", 0.6485, 0.3656, 0.8225], ["O", 0.6909, 0.1554, 0.8733], ["Hf", 0.8706, 0.9048, 0.5646], ["O", 0.8808, 0.8668, 0.9833], ["O", 0.7495, 0.813, 0.8716], ["O", 0.9554, 0.2295, 0.5717], ["O", 0.2385, 0.2156, 0.6024], ["Hf", 0.7996, 0.5016, 0.888], ["Hf", 0.5862, 0.1943, 0.8212], ["Hf", 0.8375, 0.718, 0.816], ["O", 0.9969, 0.7231, 0.7759], ["O", 0.2194, 0.6714, 0.6452], ["Hf", 0.0537, 0.9156, 0.7737], ["O", 0.4418, 0.0672, 0.7829], ["O", 0.3619, 0.3749, 0.48], ["N", 0.7761, 0.3122, 0.6977], ["Hf", 0.854, 0.6479, 0.6254], ["O", 0.392, 0.381, 0.9759], ["O", 0.8446, 0.2256, 0.7822], ["Hf", 0.1138, 0.5167, 0.6384], ["O", 0.735, 0.0198, 0.578], ["O", 0.9874, 0.5926, 0.6837], ["O", 0.2911, 0.0159, 0.8674], ["O", 0.9015, 0.3548, 0.8676], ["N", 0.2002, 0.2328, 0.5128], ["O", 0.6325, 0.6183, 0.984], ["Hf", 0.1128, 0.6271, 0.8986], ["Hf", 0.2813, 0.1316, 0.8186], ["O", 0.6131, 0.4939, 0.7312], ["Hf", 0.7655, 0.1053, 0.7365], ["Hf", 0.3895, 0.6047, 0.6194], ["Hf", 0.1072, 0.1238, 0.5602], ["O", 0.2821, 0.1358, 0.6924], ["O", 0.5598, 0.9483, 0.8757], ["Hf", 0.7413, 0.3929, 0.7648], ["O", 0.5174, 0.5065, 0.5156], ["N", 0.4307, 0.2304, 0.859], ["Hf", 0.6256, 0.6171, 0.5536], ["O", 0.6837, 0.7624, 0.7711], ["O", 0.7672, 0.5136, 0.5769], ["O", 0.4625, 0.3526, 0.687], ["O", 0.8526, 0.5383, 0.7783], ["O", 0.7188, 0.581, 0.6646], ["N", 0.4987, 0.182, 0.9518], ["O", 0.6948, 0.0244, 0.8007], ["Hf", 0.8757, 0.2404, 0.6473], ["O", 0.0453, 0.7183, 0.9512], ["O", 0.6695, 0.6838, 0.4928], ["O", 0.2677, 0.4759, 0.5932], ["Hf", 0.3212, 0.3245, 0.5559], ["Hf", 0.9781, 0.9661, 0.6698], ["Hf", 0.3469, 0.0682, 0.6298], ["Hf", 0.281, 0.7815, 0.7027], ["Hf", 0.0019, 0.2418, 0.8218], ["O", 0.1093, 0.8796, 0.7035], ["Hf", 0.5057, 0.3389, 0.911], ["O", 0.9275, 0.1179, 0.8684], ["O", 0.4126, 0.4762, 0.8836], ["O", 0.905, 0.9764, 0.7352], ["Hf", 0.627, 0.9753, 0.648], ["O", 0.2325, 0.8424, 0.7747], ["O", 0.4965, 0.7631, 0.941], ["Hf", 0.3526, 0.4739, 0.7271], ["O", 0.7098, 0.28, 0.6102], ["O", 0.0481, 0.3671, 0.7658], ["N", 0.8556, 0.8634, 0.4917], ["O", 0.0049, 0.0049, 0.6026], ["Hf", 0.5976, 0.6821, 0.7111], ["O", 0.1252, 0.6182, 0.4749], ["O", 0.4753, 0.2333, 0.561], ["O", 0.4549, 0.8058, 0.7348], ["Hf", 0.1498, 0.24, 0.7262], ["O", 0.3262, 0.9728, 0.9607], ["O", 0.2572, 0.9954, 0.5716], ["O", 0.997, 0.5799, 0.5873]]}, "structure_after_r2scan": {"lattice_angstrom": [[10.88, 0.0, 0.0], [0.0, 10.88, 0.0], [0.0, 0.0, 29.425]], "sites_fractional": [["Si", 0.9582, 0.9591, 0.4681], ["Si", 0.2521, 0.2681, 0.4619], ["Si", 0.0184, 0.5191, 0.4579], ["Si", 0.221, 0.7234, 0.4627], ["Si", 0.5234, 0.0239, 0.458], ["Si", 0.7267, 0.2363, 0.4631], ["Si", 0.4688, 0.4727, 0.4649], ["Si", 0.7553, 0.7658, 0.4628], ["Si", 0.1226, 0.3764, 0.4131], ["Si", 0.3697, 0.1282, 0.4175], ["Si", 0.1134, 0.8712, 0.4197], ["Si", 0.3723, 0.6236, 0.4186], ["Si", 0.6172, 0.3753, 0.4177], ["Si", 0.8742, 0.121, 0.4214], ["Si", 0.6285, 0.8797, 0.4139], ["Si", 0.8705, 0.629, 0.4168], ["Si", 0.9964, 0.2455, 0.3709], ["Si", 0.2448, 0.9968, 0.3723], ["Si", 0.9972, 0.7487, 0.3695], ["Si", 0.2521, 0.5007, 0.3689], ["Si", 0.497, 0.2485, 0.3696], ["Si", 0.7531, 0.0039, 0.3692], ["Si", 0.4987, 0.7493, 0.371], ["Si", 0.7479, 0.4997, 0.3712], ["Si", 0.125, 0.125, 0.3235], ["Si", 0.375, 0.375, 0.3235], ["Si", 0.125, 0.625, 0.3235], ["Si", 0.375, 0.875, 0.3235], ["Si", 0.625, 0.125, 0.3235], ["Si", 0.875, 0.375, 0.3235], ["Si", 0.625, 0.625, 0.3235], ["Si", 0.875, 0.875, 0.3235], ["Si", 0.0, 0.0, 0.2773], ["Si", 0.25, 0.25, 0.2773], ["Si", 0.0, 0.5, 0.2773], ["Si", 0.25, 0.75, 0.2773], ["Si", 0.5, 0.0, 0.2773], ["Si", 0.75, 0.25, 0.2773], ["Si", 0.5, 0.5, 0.2773], ["Si", 0.75, 0.75, 0.2773], ["Si", 0.125, 0.375, 0.2311], ["Si", 0.375, 0.125, 0.2311], ["Si", 0.125, 0.875, 0.2311], ["Si", 0.375, 0.625, 0.2311], ["Si", 0.625, 0.375, 0.2311], ["Si", 0.875, 0.125, 0.2311], ["Si", 0.625, 0.875, 0.2311], ["Si", 0.875, 0.625, 0.2311], ["Si", 0.0, 0.25, 0.1849], ["Si", 0.25, 0.0, 0.1849], ["Si", 0.0, 0.75, 0.1849], ["Si", 0.25, 0.5, 0.1849], ["Si", 0.5, 0.25, 0.1849], ["Si", 0.75, 0.0, 0.1849], ["Si", 0.5, 0.75, 0.1849], ["Si", 0.75, 0.5, 0.1849], ["Si", 0.125, 0.125, 0.1387], ["Si", 0.375, 0.375, 0.1387], ["Si", 0.125, 0.625, 0.1387], ["Si", 0.375, 0.875, 0.1387], ["Si", 0.625, 0.125, 0.1387], ["Si", 0.875, 0.375, 0.1387], ["Si", 0.625, 0.625, 0.1387], ["Si", 0.875, 0.875, 0.1387], ["Si", 0.0048, 0.9937, 0.0939], ["Si", 0.2455, 0.2556, 0.095], ["Si", 0.0038, 0.498, 0.0917], ["Si", 0.2539, 0.7465, 0.0905], ["Si", 0.5037, 0.9981, 0.091], ["Si", 0.7511, 0.2483, 0.0909], ["Si", 0.5031, 0.4973, 0.0894], ["Si", 0.7477, 0.756, 0.0916], ["Si", 0.1322, 0.3764, 0.0436], ["Si", 0.3687, 0.1286, 0.0526], ["Si", 0.1301, 0.8744, 0.0455], ["Si", 0.3762, 0.6228, 0.0407], ["Si", 0.6315, 0.371, 0.0408], ["Si", 0.882, 0.1181, 0.0486], ["Si", 0.6291, 0.8819, 0.0392], ["Si", 0.882, 0.6322, 0.0492], ["Si", 0.0287, 0.2197, 0.0049], ["Si", 0.2382, 0.0233, 0.0037], ["Si", 0.9869, 0.7687, 0.0004], ["Si", 0.272, 0.4775, 0.9927], ["Si", 0.4698, 0.2578, 0.003], ["Si", 0.7901, 0.9835, 0.9951], ["Si", 0.5279, 0.725, 0.9966], ["Si", 0.7486, 0.53, 0.0013], ["Hf", 0.5666, 0.7528, 0.8825], ["Hf", 0.3082, 0.4011, 0.836], ["O", 0.6037, 0.2229, 0.7549], ["O", 0.7535, 0.2867, 0.5164], ["O", 0.4522, 0.7654, 0.829], ["O", 0.8951, 0.819, 0.6362], ["N", 0.313, 0.2891, 0.766], ["O", 0.382, 0.5287, 0.7921], ["O", 0.1333, 0.1226, 0.9856], ["O", 0.753, 0.7486, 0.5771], ["Hf", 0.019, 0.55, 0.7493], ["Hf", 0.42, 0.0434, 0.9116], ["O", 0.9064, 0.892, 0.8242], ["Hf", 0.8243, 0.2231, 0.9166], ["O", 0.0113, 0.1543, 0.6833], ["O", 0.1802, 0.408, 0.6931], ["Hf", 0.2801, 0.6896, 0.8142], ["O", 0.2038, 0.5179, 0.9461], ["O", 0.2016, 0.61, 0.7465], ["O", 0.1768, 0.5317, 0.8401], ["O", 0.6035, 0.993, 0.722], ["Hf", 0.539, 0.8962, 0.7827], ["O", 0.1703, 0.2698, 0.8478], ["N", 0.4168, 0.6114, 0.6884], ["O", 0.4609, 0.7178, 0.577], ["O", 0.6235, 0.1281, 0.4824], ["O", 0.5249, 0.4914, 0.6091], ["Hf", 0.6437, 0.1786, 0.5578], ["O", 0.6733, 0.6057, 0.86], ["O", 0.7862, 0.0565, 0.6662], ["O", 0.3222, 0.8985, 0.6617], ["Hf", 0.6223, 0.4068, 0.6635], ["O", 0.6884, 0.3599, 0.9202], ["O", 0.4999, 0.1208, 0.6606], ["O", 0.2755, 0.7761, 0.5098], ["O", 0.7776, 0.0455, 0.9438], ["O", 0.9315, 0.6186, 0.8688], ["Hf", 0.777, 0.9879, 0.8643], ["O", 0.9473, 0.2667, 0.9621], ["N", 0.103, 0.1027, 0.7828], ["O", 0.9595, 0.3869, 0.6313], ["Hf", 0.4389, 0.1803, 0.7239], ["O", 0.4874, 0.9693, 0.5985], ["O", 0.2077, 0.7456, 0.8721], ["O", 0.963, 0.4479, 0.5018], ["O", 0.6243, 0.7978, 0.6651], ["Hf", 0.3806, 0.8766, 0.5503], ["O", 0.4727, 0.9562, 0.503], ["O", 0.0119, 0.0072, 0.5174], ["Hf", 0.8985, 0.4052, 0.5606], ["O", 0.8296, 0.5244, 0.9544], ["O", 0.6395, 0.3591, 0.8255], ["O", 0.6833, 0.1524, 0.876], ["Hf", 0.8619, 0.9024, 0.5658], ["O", 0.8805, 0.8672, 0.9856], ["O", 0.7434, 0.8107, 0.875], ["O", 0.9506, 0.2276, 0.5726], ["O", 0.2345, 0.2102, 0.6033], ["Hf", 0.7953, 0.4976, 0.8899], ["Hf", 0.58, 0.1858, 0.823], ["Hf", 0.8297, 0.7132, 0.8186], ["O", 0.9867, 0.7173, 0.7778], ["O", 0.2092, 0.664, 0.6479], ["Hf", 0.0431, 0.91, 0.775], ["O", 0.4336, 0.0619, 0.7853], ["O", 0.3581, 0.3717, 0.4815], ["N", 0.767, 0.3031, 0.6989], ["Hf", 0.8446, 0.6432, 0.6265], ["O", 0.3885, 0.3795, 0.9791], ["O", 0.835, 0.2208, 0.7842], ["Hf", 0.1044, 0.5105, 0.639], ["O", 0.7251, 0.0187, 0.579], ["O", 0.9772, 0.5872, 0.6849], ["O", 0.2805, 0.0125, 0.8697], ["O", 0.8985, 0.3516, 0.8696], ["N", 0.198, 0.2289, 0.5142], ["O", 0.6323, 0.6185, 0.987], ["Hf", 0.1076, 0.6232, 0.9014], ["Hf", 0.2714, 0.1249, 0.8202], ["O", 0.6065, 0.4895, 0.7329], ["Hf", 0.7563, 0.1024, 0.7372], ["Hf", 0.3794, 0.5998, 0.6208], ["Hf", 0.1015, 0.1201, 0.561], ["O", 0.2737, 0.1315, 0.6939], ["O", 0.5515, 0.9452, 0.8766], ["Hf", 0.7306, 0.3872, 0.7668], ["O", 0.5139, 0.5035, 0.5161], ["N", 0.4239, 0.2214, 0.8616], ["Hf", 0.6168, 0.6169, 0.5545], ["O", 0.6748, 0.7586, 0.7733], ["O", 0.7573, 0.5125, 0.5781], ["O", 0.4575, 0.347, 0.69], ["O", 0.8431, 0.532, 0.7811], ["O", 0.7094, 0.5752, 0.666], ["N", 0.4925, 0.1815, 0.9534], ["O", 0.6866, 0.0196, 0.8025], ["Hf", 0.868, 0.2337, 0.6472], ["O", 0.0434, 0.7159, 0.954], ["O", 0.665, 0.6838, 0.4946], ["O", 0.259, 0.4694, 0.5949], ["Hf", 0.319, 0.3191, 0.5574], ["Hf", 0.9679, 0.9595, 0.6714], ["Hf", 0.338, 0.0603, 0.6317], ["Hf", 0.2704, 0.7735, 0.7055], ["Hf", 0.9939, 0.2387, 0.8232], ["O", 0.0969, 0.8715, 0.706], ["Hf", 0.506, 0.3329, 0.9113], ["O", 0.9199, 0.1138, 0.87], ["O", 0.408, 0.469, 0.886], ["O", 0.8955, 0.9728, 0.737], ["Hf", 0.6175, 0.9698, 0.6498], ["O", 0.2216, 0.8358, 0.7774], ["O", 0.4942, 0.76, 0.9436], ["Hf", 0.3419, 0.4662, 0.7289], ["O", 0.7055, 0.2792, 0.6099], ["O", 0.0387, 0.3625, 0.7675], ["N", 0.8494, 0.8636, 0.4934], ["O", 0.9936, 0.0053, 0.6046], ["Hf", 0.5875, 0.6753, 0.7136], ["O", 0.1216, 0.6163, 0.4767], ["O", 0.4721, 0.2253, 0.562], ["O", 0.4441, 0.7981, 0.7384], ["Hf", 0.141, 0.2343, 0.7272], ["O", 0.3224, 0.9736, 0.9623], ["O", 0.2484, 0.9869, 0.5738], ["O", 0.9877, 0.5755, 0.5888]]}, "definitions": "The barrier for holes is the channel's valence edge less the insulator's, and that for electrons is the insulator's conduction edge less the channel's. By our own rule, the glass's valence edge passes over one filled level for every 20 anions, which in oxides usually puts it 0.2 to 0.7 eV under the highest, and with nitrogen can put it further. Its conduction edge passes over up to as many empty levels that are spread over fewer than ten atoms.", "run_times": ["r²SCAN and HSE06 on the channel's crystal in our DFT code (8 atoms): 26 s on 16 vCPUs (Intel Xeon).", "melt, quench and vibrations of the glass with PET-MAD, 6 runs (99 atoms): 1,754 to 2,446 s each on 4 vCPUs (AMD EPYC).", "r²SCAN relaxation of the glass in our DFT code, 6 runs (99 atoms): 129 to 827 s each on 16 vCPUs (AMD EPYC, Intel Xeon).", "levels of the glass in our DFT code, once with HSE06 and twice with dielectric-dependent PBE0, 6 runs (99 atoms): 423 to 873 s each on 16 vCPUs (AMD EPYC, Intel Xeon).", "melt and quench of the insulator on the channel with PET-MAD, 10 runs (214 atoms): 579 to 1,509 s each on 16 vCPUs (AMD EPYC, Intel Xeon).", "r²SCAN relaxation of the stack in our DFT code, 10 runs (214 atoms): 140 to 484 s each on 16 vCPUs (AMD EPYC, Intel Xeon)."]}